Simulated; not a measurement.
{"formula": "CuAlO2", "space_group": "P6_3/mmc", "property": "surface energy and band edges", "of": {"face": "(1 0 -1 0)", "termination": "CuO2, with 2 Al at 0.82 Å beneath it as cut"}, "method": {"name": "r²SCAN on a slab, with HSE06 for the band edges that are marked so", "program": "dft", "known_error": "In our tests on ten faces, ionisation energies were on average 0.4 eV off in HSE06 and 0.8 in r²SCAN, and up to 1.1 and 1.7 too low (MgO), and seven faces' affinities 0.3 and 0.4 eV off on average, and up to 0.9 and 1.2; the surface energy is untested."}, "notes": ["The band edges are the crystal's own, and leave out the face's states in the gap.", "The cut breaks 12.4 Al–O (1.90 Å) and 12.4 Cu–Cu (2.84 Å) bonds per nm², for the two new faces together.", "The Cu–Cu pairs were taken for bonds by their distances alone. Here those atoms are at most weakly bonded to each other, so those pairs are better read as contacts.", "The slab is bare and stoichiometric. A learned potential (PET-OMat) chose its cut and starting positions, from which r²SCAN relaxed it, with its middle held. A reconstruction may have been missed.", "The remaining notes are on the crystal's structure and ground state.", "r²SCAN puts Cu's and Ag's filled d levels too high, so such a compound's gap is typically 0.8 to 1.5 eV too narrow, and can close."], "values": {"surface_energy_J_per_m2": 1.15, "ionisation_energy_eV": 5.26, "electron_affinity_eV": 3.0, "ionisation_energy_hse06_eV": 6.0, "electron_affinity_hse06_eV": 2.51, "gap_at_face_eV": 1.82, "filled_surface_states_above_valence_top_eV": 0.44, "tensile_surface_stress_averaged_over_directions_N_per_m": 2.0, "outer_atoms_move_out_from_slab_middle_A": {"Cu": 0.0, "O": -0.02}}, "structure": {"cell": {"a": 2.845, "c": 11.295}, "sites": [["Cu", "2c", "1/3", "2/3", 0.25], ["Al", "2a", 0, 0, 0], ["O", "4f", "1/3", "2/3", 0.0853]], "relaxed_in": "r²SCAN", "starting_structure": "a measured one from the Crystallography Open Database", "slab": {"atoms": 64, "thickness_A": 19.7, "surface_cell": {"a": 2.85, "b": 11.3, "gamma": 90.0}}}, "ground_state": {"method": "r²SCAN", "program": "dft", "energy_above_hull_meV_per_atom": 0, "magnetic_order": "none"}, "run_times": {"this_property": ["The learned potential PET-OMat, first guess at the structure, which DFT may not use (8 atoms): 7 s on 4 vCPUs (AMD EPYC).", "The learned potential PET-OMat, screening and relaxations of candidate slabs, 3 runs (at most 128 atoms): from 50 s (1 face) to 3.9 min (13 faces) on 16 vCPUs (Intel Xeon), summing to 6.3 min.", "r²SCAN relaxation in a fixed cell, 6 runs (cell with vacuum): from 14 s (40 atoms, 12 k-points, 4 steps) to 83 s (128 atoms, 8 k-points, 4 steps) on 16 vCPUs (AMD EPYC), summing to 4.6 min.", "r²SCAN single point, 5 runs: from 6 s (8 atoms, 160 k-points) to 31 s (40 atoms, 16 k-points, cell with vacuum) on 4 vCPUs (AMD EPYC), summing to 90 s.", "r²SCAN single point, 7 runs (cell with vacuum): from 19 s (80 atoms, 6 k-points) to 74 s (128 atoms, 15 k-points) on 16 vCPUs, summing to 4.3 min.", "r²SCAN single point with band energies, 3 runs (cell with vacuum): from 51 s (64 atoms, 16 k-points, bands at 27 k-points) to 1.8 min (136 atoms, 6 k-points, bands at 14 k-points) on 16 vCPUs (AMD EPYC), summing to 4.2 min.", "r²SCAN single point with band energies (8 atoms, 128 k-points, bands at 1 k-point): 5 s on 4 vCPUs (AMD EPYC).", "HSE06 single point with band energies (8 atoms, 128 k-points, bands at 4 k-points): 13 s on 16 vCPUs (Intel Xeon).", "HSE06 single point, 2 runs (cell with vacuum): 6.8 min (40 atoms, 10 k-points) and 89 min (88 atoms, 4 k-points) on 16 vCPUs.", "HSE06 single point, unfinished (80 atoms, 6 k-points, cell with vacuum): 5.0 h on 16 vCPUs (AMD EPYC).", "Together these used 111 vCPU-hours.", "These runs were for 3 cuts of its faces together."]}}